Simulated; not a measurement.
{"fragment": "Ru(cyclo[CH2CHCHCHCHCH])(CO)3", "formula": "RuC9H7O3", "face": "Ru(0001)", "about": "Part of a network of reactions for the thermal atomic layer deposition of Ru on itself. The slab was cut from the crystal at rev-vdW-DF2's lattice (a = 2.711, c = 4.276 Å), and is 6.4 Å thick, with its lowest 50% of atoms held. In rev-vdW-DF2's tests of this slab with Cl, CO and an adatom, a finer k-mesh than the energies' moved an energy of adsorption by up to 0.01 eV (0.5%), a wider cell (where the site was the same) by 0.01 eV (0.6%), and more held layers by 0.07 eV (3.3%), where the percentages are of those energies' mean size.", "method": "Plane-wave PAW DFT. rev-vdW-DF2 made the structures and vibrations, from starts that learned potentials proposed, and r²SCAN+rVV10, optB88-vdW and RPBE are single points on those structures. optB88-vdW is close kin to rev-vdW-DF2, so their agreement shows little, and RPBE has no dispersion, so it binds large fragments too weakly. A star marks what is adsorbed. Each fragment is alone in its cell on a clean face, where a film that grows is crowded and rough. Energies are electronic, with no zero-point energy unless they say so. The slab is Ru100, with its lowest 50 atoms held, in a cell of 1.59 nm² by 25 Å, with a dipole correction. Its k-mesh is 2×2 shifted for structures and 3×3 shifted for energies, which are extrapolated from a Gaussian smearing of 0.2 eV. Each energy had a search for lower electronic states. rev-vdW-DF2's also tested for a magnet, and the other methods have spin only where it found one. Free molecules and solids were relaxed in rev-vdW-DF2 too, in cells and meshes of their own, and each method has one cutoff for them and the slab. Atoms count as bonded within 1.22 times the sum of their covalent radii plus 0.1 Å, and hollows of different stacking aren't told apart. Wavenumbers are with the slab held still, so by the reduced mass the stretch of a bond to one of its atoms is too low, by up to about half where that atom is much the lighter.", "search": "The learned potential PET-MAD relaxed 64 starts, which were made by docking it at random sites. It then tried 32 changes to the lowest. Another learned potential relaxed 96 more starts. DFT relaxed 4 of the proposed structures.", "known_errors": ["Against 9 binding energies of H, O and small molecules on Ru, Rh and Ir, derived from measurements, the mean absolute error was 0.33 eV (29% of the mean size) in rev-vdW-DF2, 0.49 (43%) in r²SCAN+rVV10, 0.33 (29%) in optB88-vdW and 0.29 (25%) in RPBE. In rev-vdW-DF2, all of them were too strong. RPBE's error is mostly that of NH₃ and two alkanes, which it binds too weakly or not at all. In rev-vdW-DF2, 7 differences between them of over 0.2 eV (0.61 on average) were 25% off, and 100% had the right sign. So rev-vdW-DF2 missed our pass mark (0.2 eV and 25%, with differences under 50% off and 85% right in sign). Trends between faces are barely tested. No measured case had a halogen, a precursor or a large ligand, or was on Mo or a compound.", "In all 26 whole reactions that were checked against tabulated enthalpies (of metal halides, carbonyls and RuO₄), all four methods put the way from the gaseous precursor to the film too far uphill, by a mean 1.6 to 1.9 eV a molecule (47% to 57% of the mean size). Their spread doesn't show this error, and how it's shared among the steps is unknown.", "A random 75 early fragments were searched again, about three times as hard and from another seed. In rev-vdW-DF2 that found a state over 0.1 eV lower (3% of a mean formation energy) in 6 of them, by at most 0.8 eV. The larger ones among them had had about 50 to 65 starts on PET-MAD, where later ones have 112."], "first_starts_that_became_something_else_on_PET-MAD": {"Ru(cyclo[CH2CHCHCHCHCH])(CO)2* + CO*": 12, "Ru(cyclo[CH2CHCHCHCHCH])(CO)* + 2 CO*": 1, "RuH(cyclo[CCHCH2CHCHCH])(CO)2* + CO*": 1, "Ru(cyclo[C(O)CHCHCH2CHCHCH])(CO)2*": 1}, "formation_energy_eV": {"reaction": "Ru(solid) + 9 CH4(g) + 3 H2O(g) → Ru(cyclo[CH2CHCHCHCHCH])(CO)3* + 17.5 H2(g)", "rev-vdW-DF2": 8.57, "r²SCAN+rVV10": 9.54, "optB88-vdW": 8.53, "RPBE": 12.34, "range": "3.81 eV, 39% of their mean size (1.01 eV without RPBE)", "signs": "agree"}, "in_rev-vdW-DF2": {"bonded": "Ru to 3 Ru; C to 1 Ru (×2); C to 3 Ru (×2); H to 1 Ru; O to 1 Ru (×2); C to 2 Ru", "bonds_to_the_slab_Å": {"Ru1–Ru(s)": [2.72, 2.72, 2.89], "C2–Ru(s)": [2.21], "C11–Ru(s)": [2.18], "C13–Ru(s)": [2.35, 2.44, 2.51], "H14–Ru(s)": [1.94], "C17–Ru(s)": [2.17, 2.25, 2.29], "O18–Ru(s)": [2.15], "C19–Ru(s)": [2.06, 2.3], "O20–Ru(s)": [2.18]}, "own_bonds_Å": {"Ru1–C4": 2.27, "C2–C4": 1.46, "Ru1–C6": 2.27, "C4–C6": 1.41, "C6–C8": 1.51, "C8–C11": 1.53, "C2–C13": 1.45, "C11–C13": 1.45, "C13–H14": 1.15, "Ru1–C15": 1.89, "C15–O16": 1.16, "Ru1–C17": 1.96, "C17–O18": 1.26, "Ru1–C19": 2.0, "C19–O20": 1.24}, "bader_charge_e": -1.2, "bader_charges_e": {"Ru1": 0.61, "C2": -0.11, "C4": -0.1, "C6": -0.1, "C8": 0.06, "C11": -0.12, "C13": -0.19, "C15": 0.94, "O16": -1.11, "C17": 0.39, "O18": -1.06, "C19": 0.44, "O20": -1.08}, "work_function_eV": {"clean": 5.29, "with_it": 4.91}, "d_band_centre_of_the_bonded_atoms_when_clean_eV": -1.46, "largest_move_of_a_slab_atom_Å": 0.15, "wavenumbers_cm-1": "51 61 71 77 86 116 124 138 149 168 222 258 278 280 314 325 335 345 375 399 441 458 478 482 514 533 540 546 567 748 764 798 809 856 888 905 921 969 1038 1086 1153 1166 1186 1241 1271 1339 1347 1362 1385 1402 1442 1448 1976 2367 2879 2913 2978 2991 3051 3070", "poses_and_their_eV_above_it_on_the_structures_mesh": [["Ru to 3 Ru; C to 1 Ru (×2); C to 3 Ru (×2); H to 1 Ru; O to 1 Ru (×2); C to 2 Ru", 0.0], ["Ru to 3 Ru; C to 1 Ru (×3); C to 3 Ru (×2); H to 1 Ru; O to 1 Ru (×2)", 0.06], ["Ru to 3 Ru; C to 2 Ru (×3); H to 1 Ru (×2); O to 1 Ru (×2); C to 3 Ru", 0.36]], "structure_Å": "Ru1 0.00 0.00 2.29; C2 2.84 -1.50 2.28; H3 3.11 -2.55 2.43; C4 1.83 -1.00 3.20; H5 1.33 -1.76 3.81; C6 1.80 0.35 3.63; H7 1.40 0.55 4.62; C8 2.87 1.34 3.20; H9 3.41 1.63 4.12; H10 2.43 2.28 2.83; C11 3.92 0.80 2.23; H12 4.92 1.21 2.42; C13 3.92 -0.61 1.90; H14 4.96 -1.11 1.93; C15 -0.97 0.27 3.89; O16 -1.60 0.50 4.83; C17 -0.14 1.83 1.62; O18 -0.18 2.99 2.11; C19 -1.55 -1.12 1.69; O20 -2.62 -1.57 2.13; Ru(s) 1.04 1.02 -0.01; Ru(s) -0.37 -1.46 0.03; Ru(s) -1.67 0.98 0.15; Ru(s) 2.32 -1.37 0.13; Ru(s) 3.72 0.99 0.07; Ru(s) 5.11 -1.38 0.02; Ru(s) -0.36 3.38 0.00; Ru(s) -3.11 -1.39 0.01"}, "doubts": ["Some of these results are doubtful; see the notes after them."], "notes_on_the_results": {"doubts": ["In DFT 1 of its 4 starts didn't stay whole, and the lowest of those became Ru(cyclo[CH2CHCHCHCHCH])(CO)2* + CO*, so this minimum may be a high and short-lived one, whose energy is no guide to how strongly the face binds it."]}, "run_times": ["a search for a fragment's poses with the learned potential PET-MAD (120 atoms): 400 s on 16 vCPUs (AMD EPYC).", "relaxations with a learned potential, and not DFT (120 atoms): 29 s on one shared H100.", "rev-vdW-DF2 relaxation of a slab, 5 runs (100 to 120 atoms): 82 to 542 s each on 16 vCPUs (AMD EPYC).", "rev-vdW-DF2 single point on a slab, with a search for lower electronic states, 4 runs (100 to 120 atoms): 47 to 1,055 s each on 16 vCPUs (AMD EPYC).", "r²SCAN+rVV10 single point on a slab, with a search for lower electronic states, 2 runs (100 to 120 atoms): 266 to 349 s each on 16 vCPUs (AMD EPYC).", "optB88-vdW single point on a slab, with a search for lower electronic states, 2 runs (100 to 120 atoms): 78 to 185 s each on 16 vCPUs (AMD EPYC).", "RPBE single point on a slab, with a search for lower electronic states, 2 runs (100 to 120 atoms): 54 to 85 s each on 16 vCPUs (AMD EPYC).", "rev-vdW-DF2 force constants of an adsorbate by finite differences in the DFT code, 4 runs (120 atoms): 983 to 1,085 s each on 16 vCPUs (AMD EPYC)."]}